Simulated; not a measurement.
{"formula": "Cu2CdSiSe2S2", "space_group": "C2", "property": "self-trapping of a carrier as a small polaron", "of": {"carrier": "electron"}, "method": {"name": "r²SCAN supercell at one k-point, searched from several distortions in PBEsol, with the carrier's self-interaction avoided by taking its energy from an orbital of the distorted, neutral cell and its forces from a run with a twentieth of it, and corrected for the cell's size", "program": "VASP 6.6.1, with our DFT code for the permittivities, and pydefect 0.10.1 for the correction", "known_error": "In 34 cases in oxides and halides, of which only three were free holes, it agreed with measurement on whether a carrier traps itself."}, "notes": ["A starting distortion around a single atom was calculated for Cd and Si, and for no other element.", "Only a few of the crystal's bonds and sites were distorted, so a trap elsewhere isn't ruled out.", "The remaining notes are on the crystal's structure and ground state.", "r²SCAN puts Cu's and Ag's filled d levels too high, so such a compound's gap is typically 0.6 to 1.1 eV too narrow, and can close."], "values": {"trapping_energy_eV": 0.0}, "structure": {"cell": {"a": 11.878, "b": 5.59, "c": 5.598, "beta": 117.18}, "sites": [["Cu", "4c", 0.2504, 0, 0.2791], ["Cd", "2a", 0, 0.4972, 0], ["Si", "2b", 0, 0.018, 0.5], ["Se", "4c", 0.1342, 0.7866, 0.8546], ["S", "4c", 0.1269, 0.2277, 0.4059]], "relaxed_in": "r²SCAN", "starting_structure": "a calculated one from the Open Quantum Materials Database"}, "ground_state": {"method": "r²SCAN", "program": "our DFT code", "energy_above_hull_meV_per_atom": 12, "magnetic_order": "none"}, "notes_on_the_results": {"notes": ["The supercell has 48 atoms, and its images lie 10.3 Å apart. In that cell, at one mean-value k-point, away from Γ, VASP relaxed two starting distortions with PBEsol, in which none bound the electron, and then the likeliest of them with r²SCAN. In r²SCAN, at that k-point, the undistorted cell's lowest empty orbital is 33% on Cd, 28% on S, 23% on Se, 8% on Cu and 8% on Si, counting only what lies within spheres about the atoms, which would miss much of it if it is s-like.", "No self-trapped electron was found. Held on and around one Si (one with 2 S and 2 Se neighbours), it costs 1.01 eV more than a free electron at the conduction-band bottom, and is on the verge of spreading out. So the trapping energy is given as 0. A large polaron, wider than the cell, isn't ruled out."]}, "run_times": {"this_property": ["Our DFT code, r²SCAN single point (8 atoms, 60 k-points): 9 s on 4 vCPUs (Intel Xeon 6975P-C).", "Our DFT code, r²SCAN DFPT Γ-point phonons, permittivity and Born charges with their ground state (8 atoms, 128 k-points, 363-point k-mesh for the density and further k-points of its own for the field's response): 6.0 min on 4 vCPUs (Intel Xeon 6975P-C).", "pydefect, finite-size charge corrections: 4 s on 4 vCPUs (AMD EPYC)."]}}